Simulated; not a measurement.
{"formula": "Ba6Ir2Au", "space_group": "P-31m", "property": "plasma frequency and Fermi velocity", "method": {"name": "r²SCAN", "program": "The DFT code and BoltzTraP2 26.3.1", "known_error": "In our tests on 28 metals, its plasma frequencies missed the measured ones by 13% in the median and were mostly too high, most of all in the magnets Fe and FeSn, at 1.7 and 2.6 times the measured."}, "notes": ["BoltzTraP2 interpolated the bands from 522 irreducible k-points. The sums over the Fermi surface are at 300 K, without spin–orbit coupling. The plasma frequency is Drude's, unscreened. All electrons are taken to have one mean free path λ, which isn't calculated. Correlations that make electrons heavier are left out."], "structure": {"cell": {"a": 7.774, "c": 7.521}, "sites": [["Ba", "6k", 0.3486, 0, 0.2251], ["Ir", "2c", "1/3", "2/3", 0], ["Au", "1b", 0, 0, 0.5]], "relaxed_in": "r²SCAN", "starting_structure": "a calculated one from the Alexandria database"}, "values": {"plasma_frequency_eV": 1.98, "rms_fermi_velocity_1e5_m_per_s": 3.41, "resistivity_times_mean_free_path_1e-16_ohm_m2": 45.3, "lowest_plasma_frequency_eV": 1.75, "highest_plasma_frequency_eV": 2.38, "resistivity_times_mean_free_path_along_best_axis_1e-16_ohm_m2": 30.4, "resistivity_times_mean_free_path_along_worst_axis_1e-16_ohm_m2": 60.1}, "ground_state": {"method": "r²SCAN", "program": "dft", "energy_above_hull_meV_per_atom": 29, "magnetic_order": "none"}, "notes_on_the_results": {"notes": ["The plasma frequency is 1.75 eV in the ab plane and 2.38 along c, with a root mean square of 1.98. On their own k-mesh, these sums have 0.57 states per eV and atom at the Fermi level.", "The resistivity times λ is 60.1 × 10⁻¹⁶ Ω m² in the ab plane and 30.4 along c, with a harmonic mean of 45.3."]}, "run_times": {"this_property": ["r²SCAN single point with band energies (9 atoms, 150 k-points, bands at 34 k-points): 30 s on 4 vCPUs (AMD EPYC).", "r²SCAN single point with band energies, 4 runs (9 atoms, 150 k-points): from 13 s (bands at 88 k-points) to 24 s (bands at 320 k-points) on 16 vCPUs (AMD EPYC), summing to 81 s.", "BoltzTraP2, band interpolation and Boltzmann transport, 3 runs (9 atoms, 5 bands): from 2 s (34 irreducible k-points) to 4 s (522 irreducible k-points) on 4 vCPUs (AMD EPYC), summing to 8 s.", "Together these used 24 vCPU-minutes."]}}